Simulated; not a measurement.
{"formula": "RbTlCl2", "space_group": "P4/mmm", "property": "Bader charges", "method": {"name": "r²SCAN+rVV10, with Bader's analysis of the density", "program": "our DFT code", "known_error": "In our tests on over 100 crystals, our DFT code's and VASP's mean charges of an element differed by 0.01 e in the median, and by about 0.3 e at most, in perchlorates, where our DFT code's match a calculation with all the electrons."}, "notes": ["A Bader charge is not an oxidation state: in a salt it's usually smaller, and in an alloy it also counts how the atoms share the space.", "Our own script averages the atoms' charges, and gives any maximum of the density on a bond between two like atoms of a non-metal or metalloid to those atoms.", "The values leave out spin–orbit coupling.", "The remaining notes are on the crystal's structure and ground state.", "Without spin–orbit coupling, the gap in r²SCAN+rVV10 of a halide of Tl or Pb is typically about 10% too narrow.", "With spin–orbit coupling a gap in r²SCAN+rVV10 is usually too narrow, so it needn't be nearer the real one than the gap without."], "values": {"mean_charges_e": {"Rb": 0.84, "Tl": 0.72, "Cl": -0.78}, "mean_basin_volumes_Å3": {"Rb": 24.7, "Tl": 28.7, "Cl": 29.7}}, "structure": {"cell": {"a": 5.429, "c": 3.83}, "sites": [["Rb", "1a", 0, 0, 0], ["Tl", "1c", 0.5, 0.5, 0], ["Cl", "2e", 0, 0.5, 0.5]], "relaxed_in": "r²SCAN+rVV10", "starting_structure": "a calculated one from the Alexandria database"}, "ground_state": {"method": "r²SCAN+rVV10", "program": "our DFT code", "energy_above_hull_meV_per_atom": 1, "magnetic_order": "none"}, "run_times": {"this_property": ["Our DFT code, r²SCAN+rVV10 single point with Bader charges (4 atoms, 320 k-points): 7 s on 4 vCPUs (Intel Xeon)."]}}